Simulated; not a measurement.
{"formula": "Cu4(PO4)3", "space_group": "C2/c", "property": "Bader charges", "method": {"name": "r²SCAN, with Bader's analysis of the density", "program": "our DFT code", "known_error": "In our tests on over 100 crystals, our DFT code's and VASP's mean charges of an element differed by 0.01 e in the median, and by about 0.3 e at most, in perchlorates, where our DFT code's match a calculation with all the electrons."}, "notes": ["Sites are numbered by element in the order of the structure's list, and are given only where an element's atoms differ by 0.05 e or more.", "A Bader charge is not an oxidation state: in a salt it's usually smaller, and in an alloy it also counts how the atoms share the space.", "Our own script averages the atoms' charges, and gives any maximum of the density on a bond between two like atoms of a non-metal or metalloid to those atoms.", "Electrons between the atoms, as in an electride, count as an atom's unless the density has a maximum there.", "The remaining notes are on the crystal's structure and ground state.", "Without a U, r²SCAN can turn an insulating oxide or halide with moments into a metal.", "r²SCAN can give a metal moments that are too large, or that the real one lacks, and can choose the wrong order."], "structure": {"cell": {"a": 11.814, "b": 12.13, "c": 6.651, "beta": 116.85}, "sites": [["Cu", "4e", 0, 0.0026, 0.25], ["Cu", "4e", 0, 0.7561, 0.25], ["Cu", "8f", 0.2193, 0.3425, 0.6354], ["P", "4e", 0, 0.2177, 0.25], ["P", "8f", 0.2348, 0.3873, 0.126], ["O", "8f", 0.0425, 0.2853, 0.4643], ["O", "8f", 0.099, 0.1285, 0.2548], ["O", "8f", 0.1208, 0.1134, 0.8238], ["O", "8f", 0.1587, 0.3336, 0.8922], ["O", "8f", 0.1904, 0.498, 0.6357], ["O", "8f", 0.2246, 0.3134, 0.3077]], "relaxed_in": "r²SCAN", "starting_structure": "a calculated one from the Materials Project"}, "values": {"mean_charges_e": {"Cu": 1.37, "P": 3.86, "O": -1.42}, "charges_of_unlike_sites_e": {"Cu1": 1.21, "Cu2": 1.38, "Cu3": 1.45, "O1": -1.45, "O2": -1.38, "O3": -1.41, "O4": -1.42, "O5": -1.46, "O6": -1.42}, "mean_basin_volumes_Å3": {"Cu": 9.5, "P": 2.8, "O": 13.5}}, "ground_state": {"method": "r²SCAN", "program": "our DFT code", "energy_above_hull_meV_per_atom": 47, "magnetic_order": "ferrimagnetic"}, "notes_on_the_results": {"notes": ["The basins leave out 2% of the cell, where the density is under 0.001 electrons per bohr³."]}, "run_times": {"this_property": ["Our DFT code, r²SCAN single point with Bader charges (38 atoms, 245 k-points, spin-polarised): 4.2 min on 16 vCPUs (AMD EPYC)."]}}